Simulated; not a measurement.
{"formula": "NiTa2O6", "space_group": "P4_2/mnm", "property": "relaxed structure and ground state", "method": {"name": "optB88-vdW", "program": "VASP 6.6.1", "in_general": "The crystal is relaxed with density functional theory in VASP, a plane-wave PAW code, using optB88-vdW, a nonlocal van der Waals functional, with spin. DFT starts from a learned potential's guess (PET-MAD or PET-OMat) where that lies near the starting structure, and from the starting structure too where the guess goes far. A few collinear magnetic orders are tried wherever a moment survives, and the relaxation keeps the starting symmetry unless such an order lowers it. All this is at 0 K, for perfectly ordered crystals, without zero-point energy, spin–orbit coupling or a Hubbard U. VASP gives the energies, forces and stresses, and our own optimiser moves the atoms and the cell, with the stress corrected for the finite cutoff.", "caveats": ["This functional's exchange is a GGA's, which makes a magnetic insulator's gap far too narrow, or closes it. In our test rev-vdW-DF2 gave NiCl₂ 1.0 eV, where HSE06 gave 4.2."]}, "notes": ["This functional's exchange is a GGA's, which makes a magnetic insulator's gap far too narrow, or closes it. In our test rev-vdW-DF2 gave NiCl₂ 1.0 eV, where HSE06 gave 4.2."], "structure": {"cell": {"a": 4.758, "c": 9.121}, "sites": [["Ni", "2a", 0, 0, 0], ["Ta", "4e", 0, 0, 0.3311], ["O", "4f", 0.3087, 0.3087, 0], ["O", "8j", 0.2973, 0.2973, 0.3266]], "relaxed_in": "optB88-vdW", "starting_structure": "a measured one from the Crystallography Open Database", "before_relaxation": {"space_group": "P4_2/mnm", "cell": {"a": 4.722, "c": 9.15}, "sites": [["Ni", "2a", 0, 0, 0], ["Ta", "4e", 0, 0, 0.3316], ["O", "4f", 0.307, 0.307, 0], ["O", "8j", 0.297, 0.297, 0.327]]}}, "values": {"volume_Å3_per_atom": 11.47, "density_g_per_cm3": 8.31, "formation_energy_eV_per_atom": -2.621, "band_gap_eV": 1.47, "least_direct_gap_eV": 1.5, "magnetic_order": "antiferromagnetic", "net_spin_moment_μB_per_formula_unit": 0.0, "largest_atomic_spin_moment_μB": 1.54}, "measured": ["Measured at an unlisted temperature: a = 4.722 Å and c = 9.150 Å (Müller-Buschbaum and Wichmann, Zeitschrift für anorganische und allgemeine Chemie, 1986; COD 2002356). The relaxed volume is 1.2% larger. In the measured cell, the relaxed fractional coordinates put every atom within 0.02 Å of its measured place."], "notes_on_the_results": {"notes": ["Relaxed NiTa₂O₆: space group P4_2/mnm, 18 atoms in the primitive cell, 11.47 Å³ per atom, 8.31 g/cm³", "Neighbours: Ni has 6 O (2 at 2.08 and 4 at 2.09 Å) [NiO₆ octahedron, angles 82 to 98°]. Ta has 6 O (2 at 1.98, 2 at 2.00 and 2 at 2.01 Å) [TaO₆ octahedron, angles 80 to 97°]. O1 has 2 Ta at 2.01 Å and 1 Ni at 2.08 Å. O2 has 2 Ta at 1.98 and 2.00 Å and 1 Ni at 2.09 Å. The shortest Ni–Ta distance is 3.02 Å and Ta–Ta 3.08 Å.", "Formation energy: −2.621 eV per atom, from ferromagnetic fcc Ni (space group Fm-3m), bcc Ta (space group Im-3m) and O₂ molecules.", "Magnetism: antiferromagnetic, with no net moment. Spins are opposed in half of the Ni–Ni pairs at 4.76 Å and in half at 5.67 Å. The spins form (100) layers 2.4 Å apart, two up and two down. The moments within atomic spheres, whose radii are about 0.4 of each atom's shortest bond and so grow with it, are Ni ±1.54, O1 ±0.03, O2 ±0.05 μB.", "This is the lowest state found from six collinear starts. On the structure relaxed from parallel spins, rougher runs with fewer k-points give the states these energies in meV per Ni, by the share of Ni–Ni pairs that are opposed: this order (half at 4.76 Å and half at 5.67 Å), −15.3; none at 4.76 Å and all at 5.67 Å, −1.1; none at 4.76 Å and half at 5.67 Å, −0.7; parallel, 0; all at 4.76 Å and half at 5.67 Å, +0.1. With the full k-points, and relaxed only where that promised a gain, this state lies 15.1 meV per Ni below parallel spins. Relaxing this order promised next to no gain, so its structure is the one to which the parallel start relaxed. The list leaves out the state without moments, which lies at +861.", "Band gap (optB88-vdW): 1.47 eV, indirect. The least direct gap is 1.50 eV. That is in the zone of the magnetic cell, which is twice as large as the crystal's primitive cell and folds its bands."]}, "run_times": {"this_calculation": ["VASP, optB88-vdW single point, 12 runs: from 57 s (18 atoms, 32 k-points, light settings) to 38 min (18 atoms, 128 k-points, spin-polarised) on 32 vCPUs, summing to 82 min.", "The learned potential PET-OMat, finite-difference Hessian to precondition DFT's relaxation (18 atoms): 14 s on 4 vCPUs (Intel Xeon).", "VASP, optB88-vdW relaxation (18 atoms, 32 k-points, spin-polarised, 3 steps): 4.0 min on 32 vCPUs (Intel Xeon).", "VASP, optB88-vdW single point with band energies (36 atoms, 64 k-points, bands at 115 k-points, spin-polarised): 60 min on 32 vCPUs (AMD EPYC).", "Together these used 78 vCPU-hours."]}}